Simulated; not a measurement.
{"formula": "MgHgS2", "space_group": "Cm", "property": "effective masses", "method": {"name": "r²SCAN without spin–orbit coupling or phonons, as the bare bands' conductivity masses, averaged over each edge's carriers at 300 K", "program": "The DFT code and BoltzTraP2 26.3.1", "known_error": "In our tests against HSE06 with spin–orbit coupling, r²SCAN's mean masses were 8% off for the electrons of 12 semiconductors and 13% off for the holes of nine, which were mostly too light."}, "notes": ["A carrier's mass is the harmonic mean over directions.", "The distance to the next band is the least at one k-point, among the states within 0.1 eV of the edge.", "Coordinates of k are in the reciprocal axes of the conventional cell.", "The remaining notes are on the crystal's structure and ground state.", "The gap in r²SCAN is typically 20 to 30% too narrow, by our tests."], "caution": "The crystal's structure or ground state is in some doubt; see the notes after the results.", "structure": {"cell": {"a": 7.127, "b": 3.798, "c": 7.155, "beta": 113.73}, "sites": [["Mg", "2a", 0, 0, 0], ["Hg", "2a", 0.023, 0, 0.5017], ["S", "2a", 0.3737, 0, 0.736], ["S", "2a", 0.7532, 0, 0.1685]], "relaxed_in": "r²SCAN", "starting_structure": "a calculated one from the Alexandria database"}, "values": {"electron_mass_mₑ": 0.21, "electron_masses_by_direction_mₑ": {"along [101]": 0.11, "along [10−1]": 0.33, "along b": 0.45}, "electron_density_of_states_mass_mₑ": 0.24, "effective_density_of_conduction_states_at_300_K_per_cm3": 3e+18, "conduction_bottom_at": "Γ", "distance_to_the_next_conduction_band_eV": 2.69, "hole_mass_mₑ": 1.5, "hole_masses_by_direction_mₑ": {"at 10° from the normal to the ab plane": 1.0, "along b": 1.4, "at 10° from a": 3.2}, "hole_density_of_states_mass_mₑ": 3.9, "effective_density_of_valence_states_at_300_K_per_cm3": 1.9e+20, "valence_top_at": "near k = (0, 0.11, 0)", "distance_to_the_next_valence_band_eV": 0.0}, "ground_state": {"method": "r²SCAN", "program": "dft", "energy_above_hull_meV_per_atom": 61, "magnetic_order": "none"}, "notes_on_the_results": {"notes": ["The remaining notes are on the crystal's structure and ground state.", "Another structure of this formula, one from Alexandria in space group Pna2_1, lies 26 meV per atom below the crystal."]}, "run_times": {"this_property": ["r²SCAN single point with band energies, 6 runs (4 atoms, 108 k-points): from 9 s (bands at 1 k-point) to 18 s (bands at 163 k-points) on 4 vCPUs (Intel Xeon), summing to 90 s.", "BoltzTraP2, band interpolation and Boltzmann transport (4 atoms, 5 bands, 672 irreducible k-points): 11 s on 4 vCPUs (Intel Xeon).", "Together these used 6.7 vCPU-minutes."]}}